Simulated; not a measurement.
{"reaction": "InMe2Cl + NH3 → InMe2(NH2) + HCl", "what": "Exchange of Cl in chlorodimethylindium with NH3, in the gas", "ligands": {"Me": "methyl", "NH2": "amido"}, "about": "Each species is calculated as one uncharged molecule in vacuum, in its lowest form found, whatever its form in a real solid, liquid or vapour. Molecules are chosen to fill series, and some have never been made.", "series": ["Exchange of Cl in MMe2Cl with NH3, in the gas", "Exchange of X in InMe2X with NH3, in the gas", "Exchange of Cl in InMe2Cl with a co-reactant, in the gas"], "method": {"program": "Our DFT code, in Gaussian basis sets, with all electrons and scalar relativity (X2C).", "structures": "Shapes, conformers and spins were searched with the learned potential OrbMol-v2. The lowest few of each spin were then relaxed in PBE0-D3(BJ), which also gave the harmonic vibrations. That used x2c-TZVPPall on C and H, and the energies' basis on other atoms.", "energies": "Single points on those structures, each with a search for lower electronic states, in x2c-TZVPPall (quadruple zeta from K on) with added diffuse functions, and with no counterpoise correction. Open shells are unrestricted, and so is a singlet where that lowers it. Each species has the spin that is lowest in ωB97M-V, which is the main method. ωB97M(2) is a double hybrid.", "CCSD(T)": "On restricted Hartree–Fock orbitals, in x2c-TZVPPall, plus MP2's change on going to x2c-QZVPPall with added diffuse functions. Hf to Hg instead have cc-pwCVTZ-PP and cc-pwCVQZ-PP, with core potentials. The valence is correlated, with any shells just under it, and the rest is frozen. It isn't extrapolated to a complete basis.", "ωB97M-V in PySCF": "A repeat in a second code, PySCF, on the same structures, in def2-TZVPPD, which has core potentials beyond Kr and otherwise no relativity.", "thermal_terms": "An ideal gas at 1 bar, of rigid rotors with PBE0-D3(BJ)'s unscaled harmonic vibrations. The entropy of modes under about 100 cm⁻¹ is damped by Grimme's formula. Only one conformer counts, so entropies and free energies of floppy molecules are rough. All the methods share these terms, and the spin–orbit shift.", "charges_and_bond_orders": "Intrinsic charges and spin populations come from our DFT code's own form of intrinsic atomic orbitals, and bond orders are Wiberg–Mayer indices in similar orbitals.", "spin_orbit_coupling": "Its shift is that of self-consistent two-component PBE0, in a triple-zeta basis with spin–orbit core potentials on heavy atoms. A light degenerate radical has its first-order lowering instead, and a free F, Cl or Br atom has its hydride's shift plus that lowering (an atom's from our DFT code's built-in PBE atom)."}, "check_against_measurements": "This reaction counts as unchecked, as the check had too few cases like it. On 30 measured exchange enthalpies (nearly all the mean, per ligand, of replacing all of a centre's halides, methyls or hydrides with HF or water), ωB97M-V is off by a mean of 5 kJ/mol (11%), and passes the marks that were set beforehand.", "check_of_the_search": "Of 139 random reactions that were searched again, with 2.5 times the effort and other random starts, 0 of 263 species and 2 of 32 saddles came out over 4 kJ/mol lower. The largest fall in a barrier was 41 kJ/mol (13%). The reaction enthalpies moved by a mean of 0.1 kJ/mol (0.04%). That leaves out 1 whose repeat hadn't ended.", "products_less_reactants": {"enthalpy_at_298_K_kJ_per_mol": {"ωB97M-V": 117.6, "PBE0-D3(BJ)": 121.5, "r²SCAN-D4": 122.3, "ωB97M(2)": 115.7, "CCSD(T)": 113.8, "ωB97M-V in PySCF": 116.6}, "agreement": "The 6 values agree on its sign. They span 8 kJ/mol, or 7% of ωB97M-V's.", "its_parts_kJ_per_mol": {"ωB97M-V electronic energy": 128.1, "spin–orbit shift": 0.0, "PBE0-D3(BJ) zero-point energy": -11.8, "heating to 298 K": 1.2}, "PBE0-D3(BJ)_entropy_at_298_K_J_per_mol_K": 4, "ωB97M-V_Gibbs_energy_at_1_bar_kJ_per_mol": {"298 K": 116, "500 K": 115, "700 K": 114}, "D3(BJ)_dispersion's_part_of_PBE0's_value_kJ_per_mol": 0.2}, "barrier": {"path": "One step, in the reactant's spin, in which one molecule of the co-reactant binds to the centre, and passes a hydrogen to the leaving ligand's donor atom. No other mechanism was searched, and one may be faster. Any complex of the two reactants isn't calculated here. Where a Lewis acid meets a base such as NH3 or H2O, the barrier from their complex can be higher by 100 kJ/mol or more.", "no_result": "The learned potential OrbMol-v2 found a saddle point, but neither PBE0-D3(BJ) nor ωB97M-V gave one from it that joins these reactants and products. That doesn't show that there is none."}, "species": [{"species": "InMe2Cl", "name": "chlorodimethylindium", "formula": "C2H6ClIn", "spin": "singlet", "starts_relaxed": {"by the learned potential": 16, "by DFT, until clearly higher": 1}, "in_PBE0-D3(BJ)": {"bonds_to_the_centre": [{"ligand": "Me", "count": 2, "distances_Å": {"In–C": 2.135}, "bond_order": 0.86, "relaxed_force_constant_N_per_m": 200, "ligand's_intrinsic_charge_e": -0.28}, {"ligand": "Cl", "count": 1, "distances_Å": {"In–Cl": 2.374}, "bond_order": 0.84, "relaxed_force_constant_N_per_m": 171, "ligand's_intrinsic_charge_e": -0.45}], "angles_degrees": {"C–In–C": [140], "C–In–Cl": [110]}, "centre's_charge_e": {"intrinsic": 1.01, "Bader": 1.32}, "dipole_moment_D": 3.81, "highest_filled_level_eV": -7.59, "orbital_gap_eV": 6.36, "zero_point_energy_kJ_per_mol": 189.0, "entropy_at_298_K_J_per_mol_K": 370, "strongest_harmonic_infrared_bands_[cm⁻¹,km/mol]": [[331, 58], [542, 35], [733, 39], [755, 73], [3064, 14]], "atoms_Å": "In 0.000 0.000 0.000; C -0.372 -1.529 1.442; H -1.445 -1.584 1.624; H 0.118 -1.252 2.375; H -0.007 -2.501 1.113; C 0.916 0.268 -1.910; H 0.179 0.696 -2.589; H 1.737 0.978 -1.806; H 1.292 -0.667 -2.320; Cl -0.890 2.062 0.768"}}, {"species": "NH3", "name": "ammonia", "formula": "H3N", "smiles": "N", "spin": "singlet"}, {"species": "InMe2(NH2)", "name": "amidodimethylindium", "formula": "C2H8InN", "spin": "singlet", "starts_relaxed": {"by the learned potential": 24, "by DFT, until clearly higher": 1}, "in_PBE0-D3(BJ)": {"bonds_to_the_centre": [{"ligand": "Me", "count": 2, "distances_Å": {"In–C": 2.149}, "bond_order": 0.86, "relaxed_force_constant_N_per_m": 194, "ligand's_intrinsic_charge_e": -0.32}, {"ligand": "NH2", "count": 1, "distances_Å": {"In–N": 2.024}, "bond_order": 0.97, "relaxed_force_constant_N_per_m": 280, "ligand's_intrinsic_charge_e": -0.4}], "angles_degrees": {"C–In–C": [133], "C–In–N": [114]}, "centre's_charge_e": {"intrinsic": 1.03, "Bader": 1.35}, "dipole_moment_D": 0.43, "highest_filled_level_eV": -6.58, "orbital_gap_eV": 6.01, "zero_point_energy_kJ_per_mol": 249.8, "entropy_at_298_K_J_per_mol_K": 380, "strongest_harmonic_infrared_bands_[cm⁻¹,km/mol]": [[166, 47], [526, 40], [592, 93], [725, 54], [739, 47]], "atoms_Å": "In 0.000 0.000 0.000; C -0.190 -1.959 -0.862; H -1.208 -2.338 -0.782; H 0.094 -1.927 -1.915; H 0.481 -2.651 -0.351; C -1.341 1.213 1.161; H -1.426 2.202 0.711; H -0.945 1.332 2.171; H -2.332 0.767 1.225; N 1.791 0.876 -0.352; H 2.546 0.448 -0.861; H 2.064 1.782 -0.010"}}, {"species": "HCl", "name": "hydrogen chloride", "formula": "HCl", "smiles": "Cl", "spin": "singlet"}], "run_times": ["search over shapes, conformers and spins, with the learned potential OrbMol-v2, 4 runs (2 to 12 atoms): 9 to 36 s each on 4 vCPUs (AMD EPYC).", "PBE0-D3(BJ) relaxations and vibrations, in our DFT code, 4 runs (2 to 12 atoms): 4 to 98 s each on 4 vCPUs (AMD EPYC).", "single points in four functionals, with PBE0's charges and bond orders, in our DFT code, 4 runs (2 to 12 atoms): 8 to 98 s each on 4 vCPUs (AMD EPYC).", "PBE0 single points without and with spin–orbit coupling, in our DFT code, 4 runs (2 to 12 atoms): 3 to 10 s each on 4 vCPUs (AMD EPYC).", "CCSD(T) in a triple-zeta basis, and MP2 in a quadruple-zeta one, in our DFT code, 2 runs (10 to 12 atoms): 18 to 30 s each on 16 vCPUs (AMD EPYC).", "CCSD(T) in a triple-zeta basis, and MP2 in a quadruple-zeta one, in our DFT code, 2 runs (2 to 4 atoms): 3 s each on 4 vCPUs (AMD EPYC).", "search for the saddle point, with the learned potential OrbMol-v2 (14 atoms): 190 s on 4 vCPUs (AMD EPYC).", "PBE0-D3(BJ) saddle search and vibrations, in our DFT code (14 atoms): 145 s on 8 vCPUs (AMD EPYC).", "ωB97M-V saddle search, relaxations and vibrations, in our DFT code (14 atoms): 261 s on 8 vCPUs (AMD EPYC)."]}